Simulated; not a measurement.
{"formula": "Ag6Zn12Al", "space_group": "R-3", "property": "Bader charges", "method": {"name": "r²SCAN, with Bader's analysis of the density", "program": "our DFT code", "known_error": "In our tests on over 100 crystals, our DFT code's and VASP's mean charges of an element differed by 0.01 e in the median, and by about 0.3 e at most, in perchlorates, where our DFT code's match a calculation with all the electrons."}, "notes": ["Sites are numbered by element in the order of the structure's list, and are given only where an element's atoms differ by 0.05 e or more.", "A Bader charge is not an oxidation state: in a salt it's usually smaller, and in an alloy it also counts how the atoms share the space.", "Our own script averages the atoms' charges, and gives any maximum of the density on a bond between two like atoms of a non-metal or metalloid to those atoms.", "Electrons between the atoms, as in an electride, count as an atom's unless the density has a maximum there."], "structure": {"cell": {"a": 9.501, "c": 11.282}, "sites": [["Ag", "18f", 0.0227, 0.4291, 0.7096], ["Zn", "18f", 0.0469, 0.1817, 0.8061], ["Zn", "18f", 0.0583, 0.8569, 0.4106], ["Al", "3a", 0, 0, 0]], "relaxed_in": "r²SCAN", "starting_structure": "a calculated one from the Alexandria database"}, "values": {"mean_charges_e": {"Ag": -0.43, "Zn": 0.11, "Al": 1.24}, "charges_of_unlike_sites_e": {"Zn1": 0.05, "Zn2": 0.17}, "mean_basin_volumes_Å3": {"Ag": 18.3, "Zn": 14.6, "Al": 9.2}}, "ground_state": {"method": "r²SCAN", "program": "our DFT code", "energy_above_hull_meV_per_atom": 40, "magnetic_order": "none"}, "run_times": {"this_property": ["Our DFT code, r²SCAN single point with Bader charges (19 atoms, 324 k-points): 33 s on 16 vCPUs (Intel Xeon)."]}}